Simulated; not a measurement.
{"formula": "BaAgCuF6", "space_group": "C2", "property": "magnetic ordering temperature, exchange couplings and magnons", "method": {"name": "r²SCAN+U (U = 3 eV on Cu) fit to collinear orders' energies, with a classical Monte Carlo", "program": "The DFT code and UppASD 6.0.2", "known_error": "Our tests had too few crystals with such spins to give its error."}, "notes": ["These values belong to the calculated collinear order, which may well not be the real one, and another order would have others.", "The couplings are from the energies of collinear orders, with the relaxed crystal held. 16 runs were made, in cells of up to 18 atoms. The k-meshes have 30 to 60 points.", "The Curie–Weiss temperature is much rougher than an ordering temperature, and can have the wrong sign where couplings compete.", "With the same couplings, quantum spins S would have mean-field and Curie–Weiss temperatures (S + 1)/S times as large as these classical ones.", "With a U the couplings and magnons may still be too strong. Classical spins order too low, which can hide that in the temperature.", "The remaining notes are on the crystal's structure and ground state.", "r²SCAN+U can choose the wrong magnetic order, or give one to a crystal that really has none.", "Where Cu is beyond divalent, the gap and the moments can be false: r²SCAN with a U gave both to LaCuO₃, whose films are paramagnetic metals (Wang et al., arXiv:2504.07369, 2025).", "With a U, an order of the d orbitals can distort a crystal far more than it really does."], "caution": "Some of these results are doubtful; see the notes after them.", "structure": {"cell": {"a": 5.683, "b": 9.04, "c": 5.676, "beta": 92.82}, "sites": [["Ag", "2a", 0, 0, 0], ["Ba", "2b", 0, 0.3222, 0.5], ["Cu", "2a", 0, 0.6372, 0], ["F", "4c", 0.1692, 0.781, 0.1772], ["F", "4c", 0.1861, 0.4894, 0.1735], ["F", "4c", 0.2222, 0.0963, 0.2883]], "relaxed_in": "r²SCAN+U (U = 3 eV on Cu)", "starting_structure": "a calculated one from the Alexandria database"}, "values": {"curie_temperature_K": null}, "ground_state": {"method": "r²SCAN+U", "program": "dft", "energy_above_hull_meV_per_atom": 76, "magnetic_order": "ferromagnetic", "kind_of_order_is_decided_in_this_method": false}, "notes_on_the_results": {"notes": ["Without a U, this fit gave KCuF₃ five times its measured temperature, so with spins on Cu none of the figures below is given as a value.", "They are fitted to E = −Σ J e·e over pairs of unit vectors, so a positive J favours parallel spins. There are 7 couplings, out to 5.7 Å, which take in those of longer bonds. Of the couplings, 1 is too small to tell from none, and taken as none. The fit misses the energies by 0.02 meV per spin, where those energies span 4.9 meV per spin. The spins are Ag 1.0 and Cu 1.0 μB, by the orders' net moments. Divalent silver is like divalent copper, for which KCuF₃ came out over four times too warm, and it has hardly been tested here.", "The chief couplings in meV, each with the first atom's number of such neighbours: Ag–Cu +1.76 (2 at 3.10 Å), +1.41 (1 at 3.28 Å); Ag–Ag +0.04 (4 at 5.34 Å), +0.12 (2 at 5.68 Å), −0.06 (2 at 5.68 Å); Cu–Cu −0.05 (2 at 5.68 Å).", "All of one atom's couplings add up to: Ag +5.19, Cu +4.83 meV.", "Cooled in UppASD, the model ends in another collinear order, 0.12 meV per spin below this order. That gain is 4.5% of the cooled state's energy. In that state the Cu–Cu pairs at 5.68 Å that are parallel in this order have a mean cosine of −1.00, and the Ag–Ag pairs at 5.68 Å that are parallel in this order have a mean cosine of 0.00.", "In a classical Monte Carlo (UppASD) the cooled state orders at 10 K, against 20 K in mean field. That state isn't the collinear order that was calculated. The Curie–Weiss temperature is +19 K.", "The remaining notes are on the crystal's structure and ground state.", "The crystal's relaxation moved far from the starting structure.", "The crystal's relaxation began in space group P312 with 9 atoms in the primitive cell, and didn't keep that symmetry.", "The magnetic order is undecided, since the lowest states are too close to rank with confidence.", "The gap depends on the order: in r²SCAN+U and on the same k-points, another state, with opposed spins and no net moment, has a gap that is 0.07 eV wider.", "The crystal has moments on Ag, which has no U, and in our tests on such compounds the gap in r²SCAN+U was typically a third of HSE06's."]}, "run_times": {"this_property": ["r²SCAN+U single point, 12 runs (spin-polarised): from 18 s (9 atoms, 60 k-points) to 45 s (18 atoms, 36 k-points) on 4 vCPUs (AMD EPYC), summing to 6.3 min.", "r²SCAN+U single point, 4 runs (18 atoms, spin-polarised): from 16 s to 22 s (both of those: 40 k-points) on 16 vCPUs (AMD EPYC), summing to 76 s.", "UppASD, classical Heisenberg Monte Carlo temperature scan with the model's ground state (2 spins and 8 couplings per cell, supercells of some thousands of spins): 30 s on 16 vCPUs (AMD EPYC).", "Together these used 54 vCPU-minutes."]}}